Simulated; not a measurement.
{"formula": "Sc5Co2Ni", "space_group": "I4/mcm", "property": "plasma frequency and Fermi velocity", "method": {"name": "r²SCAN", "program": "The DFT code and BoltzTraP2 26.3.1", "known_error": "In our tests on 28 metals, its plasma frequencies missed the measured ones by 13% in the median and were mostly too high, most of all in the magnets Fe and FeSn, at 1.7 and 2.6 times the measured."}, "notes": ["BoltzTraP2 interpolated the bands from 1221 irreducible k-points. The sums over the Fermi surface are at 300 K, without spin–orbit coupling. The plasma frequency is Drude's, unscreened. All electrons are taken to have one mean free path λ, which isn't calculated. Correlations that make electrons heavier are left out.", "These are the figures of the magnetic order that is given, and can change much with that order.", "The remaining notes are on the crystal's structure and ground state.", "r²SCAN puts the magnetic metals Cr, Fe and Co too low in energy beside many of their compounds, so one that has been made can seem unstable, most of all where that element is among its competing phases.", "r²SCAN can give a metal moments that are too large, or that the real one lacks, and can choose the wrong order."], "structure": {"cell": {"a": 6.575, "c": 13.462}, "sites": [["Sc", "4c", 0, 0, 0], ["Sc", "16l", 0.1779, 0.6779, 0.1449], ["Co", "8h", 0.3837, 0.8837, 0], ["Ni", "4a", 0, 0, 0.25]], "relaxed_in": "r²SCAN", "starting_structure": "a calculated one from the Alexandria database"}, "values": {"plasma_frequency_eV": 2.03, "rms_fermi_velocity_1e5_m_per_s": 2.12, "resistivity_times_mean_free_path_1e-16_ohm_m2": 27.3, "lowest_plasma_frequency_eV": 1.86, "highest_plasma_frequency_eV": 2.11, "resistivity_times_mean_free_path_along_best_axis_1e-16_ohm_m2": 25.6, "resistivity_times_mean_free_path_along_worst_axis_1e-16_ohm_m2": 31.5, "spin_polarisation_of_current_percent": 2}, "ground_state": {"method": "r²SCAN", "program": "dft", "energy_above_hull_meV_per_atom": 75, "magnetic_order": "ferrimagnetic"}, "notes_on_the_results": {"notes": ["The plasma frequency is 2.11 eV in the ab plane and 1.86 along c, with a root mean square of 2.03.", "The resistivity times λ is 25.6 × 10⁻¹⁶ Ω m² in the ab plane and 31.5 along c, with a harmonic mean of 27.3.", "The mean plasma frequency is 1.45 eV for the majority spin and 1.42 eV for the minority spin, which add in squares. In these sums the two spins have 0.41 and 0.23 states per eV and atom, with root-mean-square velocities of 1.90 and 2.46 × 10⁵ m/s. With one relaxation time, the current's spin polarisation is 2%, in favour of the majority spin."]}, "run_times": {"this_property": ["r²SCAN single point with band energies, 12 runs (16 atoms, 392 k-points, spin-polarised): from 40 s (bands at 30 k-points) to 2.2 min (bands at 320 k-points) on 16 vCPUs, summing to 16 min.", "BoltzTraP2, band interpolation and Boltzmann transport, 5 runs (16 atoms, 20 bands): from 5 s (84 irreducible k-points) to 14 s (1,221 irreducible k-points) on 4 vCPUs (AMD EPYC), summing to 39 s.", "Together these used 4.4 vCPU-hours."]}}